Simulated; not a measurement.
{"formula": "KLi2AcI6", "space_group": "R3", "property": "orbital make-up of the electronic states", "method": {"name": "r²SCAN+rVV10, with Löwdin's projections of the states", "program": "our DFT code", "known_error": "In our tests on 61 crystals, our DFT code and VASP agreed within 0.05 eV on a centre and 1 point on a share nine times in ten, but another choice of orbitals often changes a share by 10 to 60% of itself, and typically moves a centre by 0.1 eV, or by 0.3 for an early metal's d and 0.7 for a metal's p."}, "notes": ["Our DFT code projects the states on free atoms' orbitals, made orthogonal by Löwdin's method, and our own script averages over energy, so counts and shares are approximate.", "A shell's centre is the mean energy of the middle 80% of its filled states, over all its element's atoms, and its marks are the means around their 10% and 90% points. Its count includes its share of the bonds, so a formally empty shell has one too.", "Energies are from the valence-band top, and states are counted down to −12 eV, or −17 for K 3p, Ac 6d and I 5p. A shell may have gaps between its marks, so its centre is a mean and needn't be a level. Weight in a distant band can pull a mark far out, and the centre too.", "The shares of the highest filled and the lowest empty state are means over any states that are degenerate with them. Those within 0.3 eV can differ, since a flatter band nearby can outweigh that state.", "The rest of the states lies in shells that aren't named, such as most elements' outer s, or in no orbital, as between the atoms. Most metals' empty p shells aren't projected on, so their neighbours' counts and shares take in part of that weight.", "The d shell of Ac is wide enough to take in part of the neighbours' states, so its weight in the filled states can be too high.", "The f shell of Ac is empty in the free atom, so its count is mixed in from other states, and its weight in the filled states depends much on the projection.", "These states are calculated without spin–orbit coupling, which would split I 5p.", "The remaining notes are on the crystal's structure and ground state.", "The gap of a halide in r²SCAN+rVV10 is typically 25 to 35% too narrow, by our tests.", "With spin–orbit coupling a gap in r²SCAN+rVV10 is usually too narrow, so it needn't be nearer the real one than the gap without."], "structure": {"cell": {"a": 7.987, "c": 21.018}, "sites": [["K", "3a", 0, 0, 0], ["Li", "3a", 0, 0, 0.2073], ["Li", "3a", 0, 0, 0.7108], ["Ac", "3a", 0, 0, 0.5148], ["I", "9b", -0.0002, 0.3772, 0.4539], ["I", "9b", 0.0729, 0.7389, 0.2868]], "relaxed_in": "r²SCAN+rVV10", "starting_structure": "a calculated one from the Alexandria database"}, "values": {"filled_shells": {"K 3p": {"electrons_per_atom": 6.0, "centre_eV": -12.54, "lower_mark_eV": -12.6, "upper_mark_eV": -12.4}, "Ac 6d": {"electrons_per_atom": 1.7, "centre_eV": null, "lower_mark_eV": null, "upper_mark_eV": -0.7}, "Ac 5f": {"electrons_per_atom": 0.5, "centre_eV": -1.96, "lower_mark_eV": -10.8, "upper_mark_eV": -0.2}, "I 5p": {"electrons_per_atom": 5.5, "centre_eV": -1.07, "lower_mark_eV": -2.2, "upper_mark_eV": -0.2}}, "shares_within_0.3_eV_of_the_valence_band_top_percent": {"I 5p": 97, "Ac 5f": 1, "Ac 6d": 1, "the rest": 1}, "shares_within_0.3_eV_of_the_conduction_band_bottom_percent": {"Ac 6d": 78, "I 5p": 9, "the rest": 13}, "shares_of_the_highest_filled_state_percent": {"I 5p": 96, "Ac 5f": 2, "the rest": 2}, "shares_of_the_lowest_empty_state_percent": {"Ac 6d": 76, "I 5p": 7, "the rest": 17}}, "ground_state": {"method": "r²SCAN+rVV10", "program": "our DFT code", "energy_above_hull_meV_per_atom": 58, "magnetic_order": "none"}, "notes_on_the_results": {"notes": ["Part of Ac 6d lies far down, among the s bands, which pull its lower mark down to −11.2 eV, and can pull its centre too, which comes out at −2.73 eV, so neither is given as a value.", "The highest energy at which K 3p holds most of the states is −12.48 eV, and the next band begins 0.85 eV above that."]}, "run_times": {"this_property": ["Our DFT code, r²SCAN+rVV10 single point with density of states (10 atoms, 4×4×4 k-mesh, 9×9×9 k-mesh for the density of states): 1.7 min on 16 vCPUs (Intel Xeon)."]}}